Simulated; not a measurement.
{"formula": "Y6TeO12", "space_group": "R-3", "property": "phonon spectrum", "method": {"name": "harmonic phonons by finite displacements in r²SCAN", "program": "The DFT code for the forces and phonopy 4.13 for the interpolation, with our own scripts for the force constants and sums", "known_error": "In our tests of r²SCAN on insulators without moments, the highest optical frequency at Γ, without any longitudinal shift, was typically 1.3% from the measured one (91 crystals) and the entropy at 298 K 1.2% (62), with nine in ten within about 6 and 4%, but one soft polar mode was 30% too low."}, "notes": ["The force constants are from frozen waves at 4 distinct wavevectors, on a superlattice that is at least 12 Å across.", "The LO–TO splitting is from Born charges and ε∞ found by perturbation theory with r²SCAN.", "The sums over the modes are given whether or not the crystal survives to each temperature, and leave out anharmonicity and thermal expansion.", "An instability between the calculated wavevectors could be missed, as could a weak one to a uniform strain.", "The Debye temperature is that of a Debye spectrum with the same mean frequency, and can lie far from the usual one, which rests on the sound waves.", "The dispersion's lines are in the reciprocal axes of the conventional cell, and run from Γ up to the wave that doubles the primitive cell. A point with * is interpolated, which is least sure for the lowest branches, and can make a real mode imaginary. At ζ = 0 the longitudinal modes have their shift for that direction.", "Wavevectors q are in the reciprocal axes of the conventional cell. After ≡ comes the shortest equivalent one.", "The values leave out spin–orbit coupling.", "The remaining notes are on the crystal's structure and ground state.", "The gap in r²SCAN is typically 20 to 30% too narrow, by our tests."], "structure": {"cell": {"a": 9.784, "c": 9.333}, "sites": [["Y", "18f", 0.0415, 0.2532, 0.6441], ["Te", "3a", 0, 0, 0], ["O", "18f", 0.0318, 0.2241, 0.4011], ["O", "18f", 0.0408, 0.185, 0.8888]], "relaxed_in": "r²SCAN", "starting_structure": "a calculated one from the Materials Project"}, "values": {"has_imaginary_modes": false, "highest_frequency_cm-1": 702, "optical_frequencies_at_gamma_cm-1": [119, 119, 133, 149, 149, 149, 169, 169, 172, 178, 178, 186, 200, 214, 214, 232, 232, 254, 256, 281, 281, 287, 287, 301, 347, 347, 348, 352, 353, 353, 387, 387, 391, 391, 412, 417, 431, 431, 435, 435, 437, 459, 520, 532, 564, 564, 579, 579, 600, 625, 625, 647, 647, 702], "frequencies_at_zone_boundary_cm-1": {"q = (0, 1/2, 1)": [84, 101, 114, 120, 126, 129, 139, 139, 148, 159, 161, 167, 175, 177, 192, 193, 205, 214, 221, 232, 236, 254, 276, 277, 291, 307, 327, 334, 337, 337, 341, 352, 353, 385, 386, 400, 409, 414, 422, 424, 431, 447, 455, 469, 509, 530, 540, 549, 576, 584, 587, 619, 629, 633, 649, 692, 700], "q = (1/2, 0, 1/2)": [87, 93, 95, 100, 119, 130, 130, 146, 152, 158, 161, 166, 177, 183, 193, 195, 211, 222, 224, 233, 249, 255, 276, 282, 283, 299, 322, 331, 337, 343, 347, 358, 364, 387, 387, 391, 400, 420, 424, 431, 434, 445, 457, 477, 500, 529, 533, 544, 584, 586, 597, 616, 620, 635, 651, 685, 702], "q = (0, 0, 3/2) ≡ (0, 1, 1/2)": [105, 105, 114, 132, 140, 140, 143, 143, 148, 154, 154, 165, 165, 165, 186, 186, 207, 207, 214, 216, 245, 272, 273, 273, 286, 286, 325, 325, 329, 346, 353, 353, 355, 381, 381, 387, 419, 419, 431, 439, 439, 446, 450, 450, 498, 549, 549, 553, 558, 558, 582, 621, 643, 643, 674, 674, 697]}, "dispersion_cm-1": {"(ζ, 0, 0)": {"ζ = 0": [0, 0, 0, 119, 119, 133, 149, 149, 154, 169, 169, 172, 178, 186, 196, 200, 214, 214, 232, 239, 254, 256, 281, 282, 287, 287, 301, 347, 347, 348, 352, 353, 366, 387, 387, 391, 412, 417, 425, 431, 431, 435, 437, 459, 520, 532, 562, 564, 564, 579, 579, 600, 625, 647, 647, 693, 702], "ζ = 3/4*": [93, 98, 114, 119, 122, 126, 135, 141, 150, 157, 161, 165, 171, 181, 193, 200, 210, 215, 218, 224, 228, 264, 269, 280, 298, 309, 323, 333, 336, 343, 346, 350, 353, 382, 387, 392, 405, 415, 425, 430, 440, 448, 450, 471, 496, 531, 546, 557, 568, 579, 587, 620, 626, 632, 662, 685, 700], "ζ = 3/2": [84, 101, 114, 120, 126, 129, 139, 139, 148, 159, 161, 167, 175, 177, 192, 193, 205, 214, 221, 232, 236, 254, 276, 277, 291, 307, 327, 334, 337, 337, 341, 352, 353, 385, 386, 400, 409, 414, 422, 424, 431, 447, 455, 469, 509, 530, 540, 549, 576, 584, 587, 619, 629, 633, 649, 692, 700]}, "(ζ, ζ, 0)": {"ζ = 0": [0, 0, 0, 119, 119, 133, 149, 149, 154, 169, 169, 172, 178, 186, 196, 200, 214, 214, 232, 239, 254, 256, 281, 282, 287, 287, 301, 347, 347, 348, 352, 353, 366, 387, 387, 391, 412, 417, 425, 431, 431, 435, 437, 459, 520, 532, 562, 564, 564, 579, 579, 600, 625, 647, 647, 693, 702], "ζ = 1/3*": [71, 81, 118, 121, 122, 131, 138, 140, 150, 154, 160, 171, 172, 177, 189, 202, 210, 217, 222, 228, 244, 258, 271, 283, 292, 303, 320, 334, 339, 342, 346, 351, 355, 383, 386, 398, 407, 413, 422, 429, 433, 447, 451, 484, 492, 527, 548, 555, 576, 579, 589, 618, 624, 637, 649, 691, 702], "ζ = 1/2": [84, 101, 114, 120, 126, 129, 139, 139, 148, 159, 161, 167, 175, 177, 192, 193, 205, 214, 221, 232, 236, 254, 276, 277, 291, 307, 327, 334, 337, 337, 341, 352, 353, 385, 386, 400, 409, 414, 422, 424, 431, 447, 455, 469, 509, 530, 540, 549, 576, 584, 587, 619, 629, 633, 649, 692, 700]}, "(0, 0, ζ)": {"ζ = 0": [0, 0, 0, 119, 119, 136, 149, 149, 149, 169, 169, 172, 178, 178, 198, 200, 214, 214, 232, 232, 256, 256, 281, 281, 287, 287, 316, 347, 347, 348, 353, 353, 387, 387, 391, 391, 410, 417, 431, 431, 435, 435, 436, 459, 495, 532, 548, 564, 564, 579, 579, 625, 625, 647, 647, 673, 702], "ζ = 3/4*": [92, 92, 111, 118, 118, 125, 127, 127, 159, 159, 163, 178, 178, 178, 188, 201, 213, 213, 222, 222, 230, 272, 272, 272, 306, 306, 325, 329, 329, 348, 348, 349, 378, 384, 384, 392, 405, 405, 430, 430, 437, 452, 457, 457, 493, 541, 544, 544, 570, 588, 588, 616, 616, 641, 671, 671, 700], "ζ = 3/2": [105, 105, 114, 132, 140, 140, 143, 143, 148, 154, 154, 165, 165, 165, 186, 186, 207, 207, 214, 216, 245, 272, 273, 273, 286, 286, 325, 325, 329, 346, 353, 353, 355, 381, 381, 387, 419, 419, 431, 439, 439, 446, 450, 450, 498, 549, 549, 553, 558, 558, 582, 621, 643, 643, 674, 674, 697]}}, "density_of_states": {"bin_width_cm-1": 40, "percent_of_modes": [0, 1, 6, 11, 10, 9, 5, 5, 10, 6, 9, 5, 2, 5, 5, 4, 3, 3]}, "mean_frequency_cm-1": 345, "mean_frequency_by_element_cm-1": {"Y": 195, "Te": 257, "O": 427}, "debye_temperature_of_the_mean_frequency_K": 661, "widest_gap_cm-1": 0, "zero_point_energy_meV_per_atom": 64.1, "vibrational_free_energy_meV_per_atom": {"50 K": 64, "100 K": 63, "200 K": 54, "298 K": 38, "600 K": -47, "1000 K": -217}, "vibrational_entropy_J_per_K_mol_atoms": {"50 K": 0.9, "100 K": 4.2, "200 K": 12.1, "298 K": 19.1, "600 K": 34.3, "1000 K": 46.5}, "isochoric_heat_capacity_J_per_K_mol_atoms": {"50 K": 2.4, "100 K": 7.6, "200 K": 15.5, "298 K": 19.4, "600 K": 23.3, "1000 K": 24.3}, "isochoric_specific_heat_at_298_K_J_per_g_K": 0.433, "mean_on_site_force_constant_N_per_m": {"Y": 244, "Te": 695, "O": 193}, "rms_displacement_along_one_axis_at_298_K_Å": {"Y": 0.064, "Te": 0.051, "O": 0.076}, "rms_displacement_along_one_axis_at_0_K_Å": {"Y": 0.034, "Te": 0.027, "O": 0.055}, "rms_displacement_by_axis_at_298_K_Å": {"Y": {"c": 0.062, "perpendicular to c": 0.064}, "Te": {"c": 0.051, "perpendicular to c": 0.052}, "O": {"c": 0.075, "perpendicular to c": 0.077}}}, "ground_state": {"method": "r²SCAN", "program": "dft", "energy_above_hull_meV_per_atom": 0, "magnetic_order": "none"}, "notes_on_the_results": {"notes": ["The optical frequencies at Γ are without the shift of the longitudinal modes, which takes none above the highest.", "The zone's boundary is listed only where a wave doubles the cell. The softest mode there has 78% of its kinetic energy on Y and 22% on O, and moves the atoms mostly perpendicular to c. Y moves furthest.", "The spectrum has no gap wider than 6 cm⁻¹."]}, "run_times": {"this_property": ["r²SCAN single point (19 atoms, 4×4×4 k-mesh): 20 s on 4 vCPUs (AMD EPYC).", "r²SCAN single point, 91 runs: from 8 s (19 atoms, 4×4×4 k-mesh) to 29 s (38 atoms, 32 k-points) on 16 vCPUs, summing to 26 min.", "r²SCAN DFPT permittivity and Born charges with their ground state (19 atoms, 54 k-points, further k-points of its own for the field's response): 3 s on one H100 GPU.", "phonopy, phonon spectrum and thermal properties from given force constants (19 atoms): 5 s on 4 vCPUs (AMD EPYC).", "phonopy, phonon density of states from given force constants (19 atoms): 3 s on 4 vCPUs (AMD EPYC).", "phonopy, phonon dispersion from given force constants (19 atoms): 2 s on 4 vCPUs (AMD EPYC).", "Together these used 7.0 vCPU-hours and 3 s of an H100."]}}